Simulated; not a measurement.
{"property": "capture of carriers at a defect's level", "host": "monoclinic HfO₂", "formula": "HfO2", "space_group": "P2_1/c", "defect": "Mg on a site of Hf next to Sr on a site of Hf", "symbol": "Mg_Hf–Sr_Hf", "level": "(+1/0)", "series": ["Capture at the levels of Mg_Hf–Sr_Hf in monoclinic HfO₂", "Capture at the (+1/0) level of Mg_Hf in monoclinic HfO₂, alone and with a neighbouring defect", "Capture at the (+1/0) level of Sr_Hf in monoclinic HfO₂, alone and with a neighbouring defect"], "method": "Every value is calculated by DFT, and not measured, in our plane-wave PAW DFT code. Each is under its method's name: the screened hybrid HSE06; DD-r²SCAN, which is r²SCAN with a share of 1/ε∞ = 0.22 of unscreened exact exchange; the middle-range hybrid HISS; or plain r²SCAN, whose gap is too narrow. The cell has 144 sites, on r²SCAN's lattice, with one mean-value k-point and smooth cutoffs centred on 510 eV (HSE06 and HISS) and 540 eV (DD-r²SCAN and r²SCAN). Each charge's start came from a search of many sites, shapes and spins in r²SCAN and HSE06, on an earlier build. HSE06 relaxed those starts. To find two states that a downhill path joins, one charge's structure is then given the other charge and relaxed. Each method relaxed both states at those spins, and followed each along the line through the minima, with closed shells kept unpolarised. Lower electronic states were searched for at both minima's structures, and not at the other points. The points take a looser SCF tolerance than the default, which moved a test's energy by under 0.2 meV. Where the carrier leaves its orbital on the defect, the difference of the two curves is extended as a straight line. Levels have Kumagai and Oba's correction (Phys. Rev. B 89, 195205), and count from that method's own band edges. The ions beyond the cell are added, as a second vibration that a point charge displaces, to the relaxation energies, Huang–Rhys factors, light, barriers and cross-sections. Cross-sections follow Alkauskas, Yan and Van de Walle (Phys. Rev. B 90, 075202), on each method's anharmonic curves. All take HSE06's electron–phonon coupling with the bands within 26 meV of the edge, uncorrected for the cell's charge, and a point charge's Sommerfeld factor at HSE06's harmonic mean mass. That analysis is by our own code. There is no spin–orbit coupling, dispersion term, vibrational entropy or narrowing of the gap by vibrations.", "lab_check": {"result": "This kind missed most of the marks that were set before it was compared with measurements. Only its levels passed. The figures are HSE06's, mostly for Si, Ge and GaN, and no gate oxide or silicon nitride was checked.", "levels": "Passed in HSE06 and DD-r²SCAN, and missed in the other two. 55 of 57 were found, and missed by 0.13 eV on average (10% of the gap), and by up to 0.67. DD-r²SCAN's missed by 0.13, HISS's by 0.18 and r²SCAN's by 0.28. Differences within a host missed by 0.14 eV, which is 90% of their mean size, though those over 0.2 eV had the right sign in 93% of pairs. The only three in oxides (Ga₂O₃ and ZnO) were all about 0.4 eV too shallow (34 to 71% of their depth). HSE06's gaps of GaN and AlN are 8% too narrow, and the other hybrids' 5 to 16% too wide. Oxides' gaps may be further off.", "relaxation_energies": "Missed. 20 were too large by 0.17 eV on average (53% of the measured mean), as an offset and not a factor, and the other hybrids' were larger still. In GaN about 0.07 eV of that comes from how the measured ones are defined. Changes within a host were good to 28%, and those over 0.1 eV had the right sign in 96% of pairs. Ten phonon energies were 37% too low, largely as they leave out the ions beyond the cell.", "light": "Missed. All 16 energies were too low, by 0.45 eV on average (17%; DD-r²SCAN's missed by 12% and HISS's by 11%) and by up to 1.3 in ZnO, though changes over 0.2 eV within a host all had the right sign. Ten widths in GaN were within 11% on average, but their order was unreliable.", "cross_sections": "Missed badly. 30 of 44 got a value. The 16 that release under three times their relaxation energy were off by a median factor of 10, and by up to 10⁵. The other 14 were off by a median factor of about 6,000, and by up to 10¹⁰ or more, nearly all too low, as were all 7 at attractive centres.", "barriers": "Missed. The cross-sections' own had a value for only 11, which missed by 0.02 eV on average, or as much as their size. Of the 16 classical barriers on the curves, 8 were under 0.1 eV, and the rest were 0.12 to 2.3 eV. So a high barrier or a small cross-section here doesn't show that the real capture is slow."}, "known_error": "A random sample, of 69 levels of 25 defects, was repeated in HSE06 in a cell about twice as large, at one k-point. In gaps over 2 eV the levels moved by 0.3% of the gap on average, the relaxation energies by 1.5% of their mean and the barriers by 5% of theirs. In narrower gaps those were 1.3%, 7% and 27%, the last mostly in a few cases. Cross-sections typically moved under twofold, but at worst by over 10⁵ (in Ge). By the later, fuller set of those repeats, about one in nine distances between the minima, and one in seven Huang–Rhys factors, moved by 10% or more. Searching 26 crossings in all coordinates changed their barriers by about 20% of their mean, and lowered 5 by over 0.1 eV. In a small cell, VASP's HSE06 repeated 172 sums of the two relaxation energies to 0.3% of their mean in the wider gaps, and to 0.5% in the narrower. In one more it ended in another electronic state, and was 55% higher. A barrier that rests on an extended curve is rough. Searching 61 defects again, with three times the random moves, found a lower state at 7 of their 183 stable charges (4%).", "definitions": "Q is the mass-weighted distance along the straight line from the higher charge's minimum (x = 0) to the lower's (x = 1). A charge's relaxation energy is its energy at the other's structure above its own minimum. Its phonon energy is from the cell's curvature along Q about that minimum, and its Huang–Rhys factor counts the phonons in its relaxation. A barrier on the curves is the least classical energy at which the two states meet, with the carrier at its band's edge. Tunnelling or a crossing off the line can make a real activation energy far lower, and a repulsive centre's field adds to it. Marcus's is (released − λ)²/4λ, for the mean relaxation energy λ, where the two are within twofold. A capture is inverted if it releases more than the final charge's relaxation energy. Light's energies are vertical ones, between the level and that band's edge. They're given where they lie in the gap and both charges keep the carrier on the defect, and don't show that it glows. A width is at half height, for a Gaussian. It takes one vibration along the line for all those in the cell, and so is narrower than they would give wherever soft and stiff ones both take part. A cross-section is for direct capture by many phonons alone, into one final structure, and is the coefficient over √(3kT/m), with the density-of-states mass. It leaves out capture through excited or hydrogen-like states, other vibrations, Auger capture and light, so a real one can be far larger. The carrier is taken to be in its band, though many oxides trap holes by themselves. A host's atom between the sites, with an empty site beside it, has sometimes just swung aside by about 1 Å, with its bonds whole. A small v is a vacancy.", "notes_with_values_in_HSE06_unless_they_name_another_method": ["In this host HSE06 traps a hole with no defect, about 0.11 eV from its band's edge. So a defect binds one only by as much as its level is deeper than that."], "band_gap_eV": {"HSE06": 5.72, "DD-r²SCAN": 6.58, "HISS": 6.58, "r²SCAN": 4.59}, "level_above_valence_band_eV": {"HSE06": 0.71, "DD-r²SCAN": 1.16, "HISS": 1.16, "r²SCAN": 0.06}, "distance_between_the_minima_u½Å": {"HSE06": 3.51, "DD-r²SCAN": 3.5, "HISS": 3.46, "r²SCAN": 3.3}, "longest_move_of_an_atom_Å": {"HSE06": 0.22, "DD-r²SCAN": 0.22, "HISS": 0.22, "r²SCAN": 0.2}, "part_of_each_relaxation_energy_from_ions_beyond_the_cell_eV": 0.28, "states": [{"charge": 1, "net_spin_μB": 1, "structure_in_HSE06": "One O lies between the sites, with 1 O at 1.45 Å and 3 Hf at 2.11 to 2.82 Å. One Mg lies 0.42 Å from a 7-fold site of Hf, with 6 O at 1.98 to 2.12 Å. One Sr lies on a 7-fold site of Hf, with 7 O at 2.34 to 2.78 Å. A 3-fold site of O is empty, 1.11 Å from the O, 2.43 Å from the Mg and 4.38 Å from the Sr. Of the host's other atoms, these have drawn together: O–O from 2.83 to 1.47 Å. Of the host's other atoms, these have drawn apart: Hf–O from 2.14 to 2.90 Å.", "relaxation_is_a_rough_one_from_an_extended_curve_in": "HSE06, DD-r²SCAN and r²SCAN", "relaxation_energy_eV": {"HSE06": 1.21, "DD-r²SCAN": 1.33, "HISS": 1.41, "r²SCAN": 1.16}, "phonon_energy_meV": {"HSE06": 28, "DD-r²SCAN": 29, "HISS": 30, "r²SCAN": 24}, "Huang_Rhys_factor": {"HSE06": 37.0, "DD-r²SCAN": 40.0, "HISS": 41.0, "r²SCAN": 41.0}}, {"charge": 0, "net_spin_μB": 0, "structure_in_HSE06": "One O lies between the sites, with 1 O at 1.45 Å and 3 Hf at 2.12 to 2.79 Å. One Mg lies 0.42 Å from a 7-fold site of Hf, with 6 O at 1.98 to 2.14 Å. One Sr lies on a 7-fold site of Hf, with 7 O at 2.24 to 2.80 Å. A 3-fold site of O is empty, 1.14 Å from the O, 2.43 Å from the Mg and 4.38 Å from the Sr. Of the host's other atoms, these have drawn together: O–O from 2.83 to 1.47 Å. Of the host's other atoms, these have drawn apart: Hf–O from 2.14 to 2.91 Å.", "relaxation_energy_eV": {"HSE06": 1.62, "DD-r²SCAN": 1.67, "HISS": 1.75, "r²SCAN": 1.36}, "phonon_energy_meV": {"HSE06": 29, "DD-r²SCAN": 30, "HISS": 31, "r²SCAN": 28}, "Huang_Rhys_factor": {"HSE06": 49.0, "DD-r²SCAN": 50.0, "HISS": 50.0, "r²SCAN": 41.0}}], "electron_capture": {"reaction": "Mg_Hf–Sr_Hf(+1) + e⁻ → Mg_Hf–Sr_Hf(0)", "centre": "attractive", "energy_released_eV": {"HSE06": 5.01, "DD-r²SCAN": 5.42, "HISS": 5.41, "r²SCAN": 4.52}, "barrier_rests_on_an_extended_curve_in": "r²SCAN", "Marcus's_barrier_eV": {"HSE06": 2.27, "DD-r²SCAN": "over 2.5", "HISS": 2.34, "r²SCAN": 2.11}, "emitted_light_eV": {"HSE06": 3.38, "DD-r²SCAN": 3.75, "HISS": 3.67, "r²SCAN": 3.17}, "its_width_at_0_K_eV": {"HSE06": 0.62, "DD-r²SCAN": 0.63, "HISS": 0.65, "r²SCAN": 0.59}, "doubts_on_the_cross_section": "In HSE06 the capture releases over three times its relaxation energy, where one vibration gives far too little, and other routes usually take over. An attractive centre often captures much faster through its hydrogen-like states.", "direct_multiphonon_cross_section_at_300_K_cm²": {"HSE06": "under 1e-24", "DD-r²SCAN": "under 1e-24", "HISS": "under 1e-24", "r²SCAN": "under 1e-24"}, "in_HSE06": {"coupling_eV_per_u½Å": 0.014, "coupling_taken_at": "Mg_Hf–Sr_Hf(+1)", "Sommerfeld_factor_at_300_K": 10.0}}, "hole_capture": {"reaction": "Mg_Hf–Sr_Hf(0) + h⁺ → Mg_Hf–Sr_Hf(+1)", "centre": "neutral", "energy_released_eV": {"HSE06": 0.71, "DD-r²SCAN": 1.16, "HISS": 1.16, "r²SCAN": 0.06}, "barrier_rests_on_an_extended_curve_in": "HSE06, DD-r²SCAN and r²SCAN", "barrier_on_the_curves_eV": {"HSE06": 0.06, "DD-r²SCAN": 0.01, "HISS": 0.01}, "Marcus's_barrier_eV": {"HSE06": 0.09, "DD-r²SCAN": 0.02, "HISS": 0.03, "r²SCAN": 0.28}, "absorbed_light_that_frees_the_carrier_eV": {"HSE06": 2.34, "DD-r²SCAN": 2.83, "HISS": 2.91, "r²SCAN": 1.42}, "direct_multiphonon_cross_section_at_300_K_cm²": {"HSE06": 2.5e-16, "DD-r²SCAN": 1.9e-15, "HISS": 1.5e-15, "r²SCAN": 6.7e-20}, "its_range_among_the_hybrids_in_decades": 0.9, "in_HSE06": {"coupling_eV_per_u½Å": 0.0077, "coupling_taken_at": "Mg_Hf–Sr_Hf(+1)", "Sommerfeld_factor_at_300_K": 1.0, "coefficient_at_300_K_cm³_per_s": 1.7e-09, "cross_section_cm²": {"150 K": 1.8e-16, "450 K": 3e-16}, "its_activation_energy_near_300_K_eV": 0.01}}, "agreement_between_methods": {"the_level_lies": {"in the gap's lower half": "HSE06, DD-r²SCAN, HISS and r²SCAN"}, "the_lower_barrier_on_the_curves_is": {"the hole's": "HSE06, DD-r²SCAN, HISS and r²SCAN"}, "the_electron's_capture_is": {"inverted": "HSE06, DD-r²SCAN, HISS and r²SCAN"}, "the_hole's_capture_is": {"not inverted": "HSE06, DD-r²SCAN, HISS and r²SCAN"}, "range_of_λ_among_the_hybrids_as_percent_of_its_mean": 10}, "atoms_in_HSE06": {"orbital_that_takes_the_carrier": "By Löwdin's projections at x = 0.5 and one k-point, which can make like atoms differ, it has 48% on O9 (mostly p) and 32% on O12 (mostly p), and 5% on the half of the atoms that is furthest from the defect.", "bonds_and_near_distances_that_change_most_Å_from_+1_to_0": ["O9–O12 2.10 → 2.43", "Hf4–O13 2.116 → 2.247", "Hf5–O12 2.180 → 2.056", "O9–Sr1 2.336 → 2.239", "Hf3–O11 2.070 → 2.157", "Hf4–O9 2.021 → 1.936", "Hf3–O9 2.106 → 2.033"], "columns": "atom | place at x = 0, in Å from the defect's middle | move to x = 1, in Å | moments at x = 0 and 1, in μB | Bader charges likewise", "nearest_atoms": ["O1 | -0.31 0.94 1.89 | 0.00 0.00 0.03 | 0.00 0.00 | -0.70 -0.71", "Mg1 | -1.31 0.27 -1.23 | -0.01 -0.02 0.01 | 0.00 0.00 | 1.76 1.76", "Sr1 | 1.79 -2.21 -1.44 | 0.07 0.04 -0.01 | 0.03 0.00 | 1.62 1.60", "O2 | -0.41 1.60 3.17 | 0.00 0.02 0.02 | 0.00 0.00 | -0.77 -0.77", "O3 | 0.60 0.19 -0.71 | -0.01 0.01 0.01 | 0.00 0.00 | -0.80 -0.81", "O4 | -1.65 -1.12 -2.63 | -0.01 -0.03 0.03 | 0.00 0.00 | -1.44 -1.45", "O5 | -2.42 1.51 -0.06 | 0.00 -0.01 0.00 | 0.00 0.00 | -1.46 -1.46", "O6 | -2.02 1.46 -2.78 | 0.01 -0.02 0.01 | 0.00 0.00 | -1.45 -1.45", "Hf1 | 1.64 0.00 1.19 | 0.00 0.00 0.01 | 0.00 0.00 | 2.76 2.75", "Hf2 | -1.48 2.65 1.46 | 0.01 0.00 0.00 | 0.00 0.00 | 2.75 2.74", "O7 | -2.03 -1.23 0.08 | -0.01 -0.01 0.00 | 0.00 0.00 | -1.44 -1.44", "O8 | 0.39 1.55 -1.24 | -0.01 0.01 0.02 | 0.00 0.00 | -0.78 -0.78", "O9 | -0.25 -3.26 -1.88 | 0.21 -0.03 0.01 | 0.53 0.00 | -1.03 -1.35", "O10 | 1.14 -1.52 -3.59 | 0.00 0.01 0.00 | 0.00 0.00 | -1.34 -1.35", "Hf3 | -0.51 -2.58 -3.86 | 0.00 -0.07 0.12 | 0.00 0.00 | 2.75 2.76", "Hf4 | -0.95 -4.94 -1.02 | 0.02 0.12 -0.10 | 0.00 0.00 | 2.76 2.75", "O12 | -2.08 -3.78 -2.76 | -0.14 -0.06 -0.02 | 0.37 0.00 | -1.17 -1.40", "Hf5 | -2.73 -5.29 -4.19 | -0.01 0.03 0.02 | 0.02 0.00 | 2.77 2.77"]}, "curves_in_HSE06": {"columns": "x | Q in u½Å | the cell's energy in eV above its own minimum, of Mg_Hf–Sr_Hf(+1) | of Mg_Hf–Sr_Hf(0). Brackets mark a point that the curve leaves out, as one charge's electrons are changing their state there or before it, and a dash one that wasn't obtained.", "points": ["-1.35 | -4.76 | 2.620 | (7.913)", "-1.02 | -3.60 | 1.421 | 5.899", "-0.69 | -2.44 | 0.620 | 4.047", "-0.36 | -1.27 | 0.160 | 2.550", "0.00 | 0.00 | 0.000 | 1.341", "0.25 | 0.88 | 0.068 | 0.743", "0.50 | 1.76 | 0.259 | 0.326", "0.75 | 2.64 | 0.541 | 0.080", "1.00 | 3.51 | (0.721) | 0.000", "1.69 | 5.94 | (1.305) | 0.597", "2.06 | 7.24 | (2.089) | 1.399", "2.45 | 8.60 | (3.269) | 2.600"]}, "host_crystal": {"primitive_cell_Å": ["5.1136 0.0000 -0.0068", "0.0000 5.1816 0.0000", "-0.8647 0.0000 5.2237"], "supercell_matrix": [[-1, 2, -1], [1, 2, 1], [2, -1, -1]], "nearest_image_Å": 12.4, "means_over_directions_in_r²SCAN": {"optical_permittivity": 4.55, "static_permittivity": 17.6, "mean_longitudinal_optical_phonon_meV": 83}, "masses_of_one_band_and_valley_in_HSE06": {"electron": {"density_of_states": 1.6, "harmonic_mean": 1.3}, "hole": {"density_of_states": 3.1, "harmonic_mean": 2.7}}}, "run_times": ["HSE06 relaxation and search for lower electronic states in our DFT code, 3 runs (144 atoms): 30 to 38 s each on one H100.", "HSE06 in our DFT code: both charges' relaxations, the points of both curves, and the searches for lower electronic states (144 atoms): 265 s on one H100.", "HSE06 relaxation of the perfect supercell, and band edges in the primitive cell, in our DFT code (144 atoms): 19 s on one H200.", "HSE06 electron–phonon couplings with the band edges in our DFT code (144 atoms): 133 s on one H100.", "DD-r²SCAN in our DFT code: both charges' relaxations, the points of both curves, and the searches for lower electronic states (144 atoms): 315 s on one H100.", "DD-r²SCAN relaxation of the perfect supercell, and band edges in the primitive cell, in our DFT code (144 atoms): 17 s on one H200.", "HISS in our DFT code: both charges' relaxations, the points of both curves, and the searches for lower electronic states (144 atoms): 303 s on one H100.", "HISS relaxation of the perfect supercell, and band edges in the primitive cell, in our DFT code (144 atoms): 49 s on one H200.", "r²SCAN in our DFT code: both charges' relaxations, the points of both curves, and the searches for lower electronic states (144 atoms): 1,495 s on 32 vCPUs (AMD EPYC 9755).", "r²SCAN relaxation of the perfect supercell, and band edges in the primitive cell, in our DFT code (144 atoms): 20 s on 32 vCPUs (AMD EPYC)."]}